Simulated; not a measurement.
{"formula": "Ca5LaTl6", "space_group": "Cmmm", "property": "relaxed structure and formation energy", "method": {"name": "r²SCAN", "program": "our DFT code", "known_error": "On alloys and other crystals with few anions or none in our tests, it missed measured formation enthalpies by 0.05 eV per atom and volumes by 1.5% on average. Its competing phases and elements may have used any of our builds. Put on one zero, their energies agreed within 0.13 meV per atom in nine of ten, but about one magnetic run in fifty ended in another state."}, "notes": ["A learned potential took the relaxation's first steps, and DFT finished it. No distortion of lower symmetry was looked for, except any that an order of spins or orbitals brings, so the crystal may be unstable against one.", "The values with spin–orbit coupling rest on a further run, with no atom moved. All the others leave it out. In our tests on six compounds, our DFT code and VASP differed by 0.01 eV per atom on average in the coupling's effect on the formation energy.", "The hull is built from a list of measured and predicted phases of these elements, in the same method. Most of those were relaxed by a learned potential and then loosely by DFT, which in a few left the potential's cell as it was.", "Without spin–orbit coupling, which lowers free atoms of Tl, Pb, Bi and Po, the cohesive energy is too high.", "The states at the Fermi level are averaged over about 0.1 eV.", "A label such as Ca1 counts that element's sites, in the structure's order.", "The formation energy is relative to fcc Ca, double hcp La and hcp Tl.", "Our list of phases has no other structure of this formula, so none was compared."], "structure": {"cell": {"a": 5.491, "b": 16.494, "c": 7.738}, "sites": [["Ca", "2a", 0, 0, 0], ["Ca", "4i", 0, 0.3343, 0], ["Ca", "4j", 0, 0.3299, 0.5], ["La", "2d", 0, 0, 0.5], ["Tl", "4l", 0, 0.5, 0.2431], ["Tl", "8n", 0, 0.1679, 0.2423]], "relaxed_in": "r²SCAN", "before_relaxation": {"source": "a calculated one from the Alexandria database", "space_group": "Cmmm", "cell": {"a": 5.498, "b": 16.548, "c": 7.86}, "sites": [["Ca", "2a", 0, 0, 0], ["Ca", "4i", 0, 0.334, 0], ["Ca", "4j", 0, 0.3303, 0.5], ["La", "2d", 0, 0, 0.5], ["Tl", "4l", 0, 0.5, 0.2438], ["Tl", "8n", 0, 0.1672, 0.243]]}}, "values": {"formation_energy_eV_per_atom": -0.533, "energy_above_hull_meV_per_atom": 0, "cohesive_energy_eV_per_atom": 2.77, "band_gap_eV": 0.0, "states_at_fermi_level_per_eV_per_atom": 0.5, "unenhanced_sommerfeld_coefficient_mJ_per_K2_per_mol_of_atoms": 1.18, "density_g_per_cm3": 7.42, "volume_Å3_per_atom": 29.2, "magnetic_order": "none", "formation_energy_with_spin_orbit_eV_per_atom": -0.587, "band_gap_with_spin_orbit_eV": 0.0, "states_at_fermi_level_with_spin_orbit_per_eV_per_atom": 0.5, "dimensions_of_bonding": 3, "is_polar": false, "nearest_neighbours_Å": {"Ca–Tl": 3.32, "La–Tl": 3.39}, "neighbours": {"Ca1": "8 Tl (4 at 3.33 and 4 at 3.34 Å), 2 La at 3.87 Å and 4 Ca at 3.87 Å", "Ca2": "8 Tl at 3.32 Å and 6 Ca (4 at 3.87 and 2 at 3.91 Å)", "Ca3": "8 Tl (2 at 3.33, 4 at 3.39 and 2 at 3.44 Å), 4 Ca (2 at 3.80 and 2 at 3.87 Å) and 2 La at 3.93 Å", "La": "8 Tl (4 at 3.39 and 4 at 3.41 Å) and 6 Ca (2 at 3.87 and 4 at 3.93 Å)", "Tl1": "6 Ca (2 at 3.32, 2 at 3.33 and 2 at 3.44 Å), 2 La at 3.39 Å and 1 Tl at 3.76 Å", "Tl2": "7 Ca at 3.32 to 3.39 Å, 1 La at 3.41 Å and 6 Tl at 3.75 to 3.99 Å"}, "lowest_mixture_of_other_formulas": [{"formula": "CaTl", "space_group": "Pm-3m", "share_of_atoms": 0.667, "formation_energy_eV_per_atom": -0.528, "structure_is_from": "the Materials Project"}, {"formula": "CaLaTl2", "space_group": "Fm-3m", "share_of_atoms": 0.333, "formation_energy_eV_per_atom": -0.542, "structure_is_from": "Alexandria"}], "energy_above_that_mixture_meV_per_atom": 0}, "notes_on_the_results": {"notes": ["The relaxed crystal is itself among the listed phases, one from Alexandria.", "No moments survive from a start with parallel spins."]}, "run_times": {"relaxation_and_ground_state": ["The learned potential PET-MAD, first guess at the structure, which DFT may not use (12 atoms): 15 s on 4 vCPUs (AMD EPYC).", "Our DFT code, r²SCAN single point, 2 runs (12 atoms): 16 s (120 k-points, light settings) and 20 s (24 k-points, spin-polarised) on 4 vCPUs (Intel Xeon).", "Our DFT code, r²SCAN single point, 2 runs (12 atoms): 13 s (270 k-points) and 19 s (120 k-points, spin-polarised, light settings) on 16 vCPUs (Intel Xeon).", "Our DFT code, r²SCAN relaxation (12 atoms, 144 k-points, 5 steps): 59 s on 16 vCPUs (Intel Xeon).", "Our DFT code, r²SCAN single point with band energies (12 atoms, 144 k-points, bands at 116 k-points): 21 s on 16 vCPUs (Intel Xeon).", "Our DFT code, r²SCAN single point with density of states (12 atoms, 72 k-points, 576-point k-mesh for the density of states): 17 s on 16 vCPUs (Intel Xeon).", "Our DFT code, r²SCAN+SOC single point with density of states (12 atoms, 72 k-points, 576-point k-mesh for the density of states): 1.8 min on 16 vCPUs (Intel Xeon).", "Together these used 66 vCPU-minutes."]}}